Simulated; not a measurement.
{"title": "Diffusion of Au through V₂N, by V vacancies", "series": ["Au in conducting nitrides, on a metal's site", "Guests in V₂N, on the V site"], "method": "Plane-wave PAW DFT in our DFT code, in a neutral periodic cell of the ideal crystal, of fixed size, at 0 K, with no zero-point energy or spin–orbit coupling. The learned potential PET-MAD-S 1.6 proposed starting structures, and gives none of the values. r²SCAN relaxed them with quicker settings: a 2×2×2 k-mesh, a smearing of 0.2 eV, coarser grids, larger cores for a host's late metals, and plane waves that fade out around 390 eV. r²SCAN's energies are single points at those structures, on a 6×6×6 mesh (interpolated from a coarser one) with that cutoff at 510 eV and a search for lower electronic and magnetic states, and are extrapolated from a smearing of 0.1 eV to none. PBEsol, RPBE and optB86b-vdW gave single points on the coarse mesh, with spin only where r²SCAN has moments and with those structures stretched to each one's own lattice, and take r²SCAN's correction for the mesh.", "search": "The potential found 29 forms and tried 144 paths between them. r²SCAN then made 26 relaxations, screened the saddles that could matter by single points, and made 30 climbing-image elastic bands, from bent starts. No saddle's vibrations were calculated. The search allows one vacancy, within 5.0 Å of the guest, and at most one host atom on a wrong site, so it leaves out clusters of vacancies. This is diffusion through the perfect lattice, while in a real film grain boundaries are often much faster.", "definitions": "The migration barrier is the highest saddle of the lowest path found on which the guest can travel without end, over the defect's lowest form. The pair has to travel as a whole, so the vacancy must also get round the guest, or leave it and come back. A binding energy is positive where the two attract. The activation energies are the highest saddle over the lone guest on its site, with and without the cost of making the vacancy, and hold at low temperature while few guests are paired. But where a vacancy costs less than the binding energy, most guests on these sites are paired in equilibrium, so the one with equilibrium vacancies counts from the pair, and equals the migration barrier. Clusters aren't allowed for. A guest that prefers another sort of site has to pay that difference too. A removed host atom goes to a reservoir at either of two limits. Each is where the host meets that pure element (body-centred cubic V; N₂ gas) or, if that comes first, where the other element's vacancies cost nothing. Each method has its own limits, which are named as in r²SCAN. These are outer bounds, which ignore antisites, the host's other compounds and any that the guest would form. A relaxation volume is by how much the defect would swell the crystal at a fixed shape (which the bulk modulus also assumes), and directions are on the conventional cell's three axes.", "known_errors": "Against measurements, the main method's activation energies with equilibrium vacancies, taken at a pure element's chemical potential or midway between the two and not at these records' narrower limits, were 51% off on average (2.25 eV, and at worst 101% too high, for Mo in MoSi₂) for 10 cases in TiC, ZrC, NbC, NiAl, MoSi₂, TiSi₂, CoSi₂ and TiN, and 9 were too high. That misses our mark for the values. The other functionals erred alike. The cell's size and the search's limits explain a part. The rest, which wasn't tested, is probably that real samples are off stoichiometry, and diffuse by clusters of defects or along boundaries. So diffusion in a real film may be many decades faster. The barrier wasn't checked apart from the other terms. In tests, a final mesh 1.6 times as dense moved 9 barriers by 0.01 eV on average (0.4% of their size, and 0.03 eV at most), and 21 vacancies' formation energies by 0.03 eV on average (1.4% of their size, and 0.13 eV at most). Cells of twice the size moved 14 barriers by 0.09 eV on average (3.0% of their size, and 0.39 eV at most), and 12 vacancies' formation energies by 0.07 eV on average (2.3% of their size, and 0.29 eV at most). VASP in our DFT code's place moved 7 barriers by 0.01 eV on average (0.3% of their size, and 0.02 eV at most), and 4 vacancies' formation energies by 0.01 eV on average (0.3% of their size, and 0.02 eV at most). The search can miss a lower path or form. Of 53 routes that a test searched again, twice as hard and with other potentials, 4 ended with a saddle or a resting form over 0.1 eV lower, and 2 with one that much higher, by up to 23% of the barrier. Binding energies are less sure in proportion. The denser mesh moved 7 of them by 0.03 eV on average (9% of their size, and 0.06 eV at most), and the larger cells moved 10 by 0.04 eV (10%, and 0.14 eV at most).", "doubts": ["Some of these results are doubtful; see the notes after them."], "host": {"name": "V₂N", "structure": "ε-Fe₂N type, a hexagonal metal with half its octahedral holes filled", "space_group": "P-31m (162)", "r²SCAN lattice constants, Å": [4.876, 4.876, 4.515], "r²SCAN bulk modulus, GPa": 287, "supercell": "108 sites, at least 10.75 Å from their images", "formation energy, eV per atom": {"r²SCAN": -1.1, "PBEsol": -1.12, "RPBE": -0.85, "optB86b-vdW": -1.1}, "r²SCAN mean Bader charges, e": {"V": 0.89, "N": -1.79}, "r²SCAN chemical potentials, in eV from the pure elements'": {"V-rich": {"V": 0.0, "N": -3.29}, "N-rich": {"V": -1.64, "N": 0.0}}}, "values": {"migration barrier, eV": {"r²SCAN": 3.14, "PBEsol": 3.26, "RPBE": 3.05, "optB86b-vdW": 3.17}, "vacancy's formation energy, eV": {"against pure V": {"r²SCAN": 2.77, "PBEsol": 3.0, "RPBE": 2.48, "optB86b-vdW": 2.88}, "V-rich": {"r²SCAN": 2.77, "PBEsol": 3.0, "RPBE": 2.48, "optB86b-vdW": 2.88}, "N-rich": {"r²SCAN": 1.13, "PBEsol": 1.31, "RPBE": 1.21, "optB86b-vdW": 1.23}}, "activation energy with equilibrium vacancies, eV": {"V-rich": {"r²SCAN": 4.82, "PBEsol": 5.24, "RPBE": 4.52, "optB86b-vdW": 4.99}, "N-rich": {"r²SCAN": 3.18, "PBEsol": 3.55, "RPBE": 3.24, "optB86b-vdW": 3.34}}, "binding energy of the lowest pair, eV": {"r²SCAN": 1.09, "PBEsol": 1.02, "RPBE": 1.02, "optB86b-vdW": 1.06}, "activation energy at a fixed concentration of vacancies, eV": {"r²SCAN": 2.05, "PBEsol": 2.24, "RPBE": 2.03, "optB86b-vdW": 2.11}, "r²SCAN binding energy of a pair 4.88 Å apart, partly with the quicker settings, eV": 0.16, "the path's highest hop that moves the guest": {"in which": "an atom of V moves 2.84 Å and the guest moves 1.2 Å", "its top over the lowest pair, eV": {"r²SCAN": 3.14, "PBEsol": 3.26, "RPBE": 3.05, "optB86b-vdW": 3.17}}, "directions": "That barrier is for travel within the (0 0 1) plane or any equivalent. A vacancy that goes further than 5.0 Å from the guest wasn't tried, and might open more directions at that barrier.", "migration barrier in all three dimensions (an upper bound), eV": {"r²SCAN": 3.33, "PBEsol": 3.29, "RPBE": 3.23, "optB86b-vdW": 3.22}, "agreement": "r²SCAN, PBEsol, RPBE and optB86b-vdW put the migration barrier from 3.05 to 3.26 eV, a spread of 7% of r²SCAN's value."}, "rates": {"about": "Each is log₁₀ of a rate in s⁻¹, as ν exp(−E/kT) with that functional's energy. ν is 4.4 THz, the frequency in a sine-shaped well of the limiting hop's r²SCAN height, length and mass. That leaves out the entropy and the number of equivalent hops, which can add two or more decades, and an error of 0.1 eV is 0.75 decades at 400 °C.", "one pair's passages over the highest saddle": {"100 °C": {"r²SCAN": -29.8, "PBEsol": -31.4, "RPBE": -28.5, "optB86b-vdW": -30.2}, "400 °C": {"r²SCAN": -10.9, "PBEsol": -11.8, "RPBE": -10.2, "optB86b-vdW": -11.1}, "800 °C": {"r²SCAN": -2.1, "PBEsol": -2.7, "RPBE": -1.7, "optB86b-vdW": -2.2}}}, "the lowest form, in r²SCAN": {"form": "The guest is on a site of V, 0.59 Å from its centre. Empty or shared sites: N (1.5 Å from the guest), V (2.2 Å from the guest). An atom of N (3.1 Å from the guest) lies off the sites, 1.9 Å from an atom of V.", "guest's nearest atoms' distances, Å": {"N": [2.45, 2.62, 3.09], "V": [2.51, 2.62, 2.73, 2.74, 2.76, 2.97, 3.03, 3.08]}, "guest's Bader charge, e": -0.98, "guest's Bader volume, Å³": 22.2, "guest's moment, μB": 0.0, "relaxation volume, Å³": 3.2, "atoms around the guest (x y z from it, Å)": "N 1.72 -0.38 -1.71; V -1.66 -0.36 1.85; V 0.06 2.58 -0.40; N -0.81 -1.83 -1.69; V 0.89 -1.80 1.85; V -2.49 1.06 -0.39; V 2.51 1.00 -0.57; V -2.35 -1.75 -0.46; V 2.45 -1.72 -0.50; V 0.88 1.02 -2.77; N -0.80 1.05 2.79; V -0.02 -3.16 -0.50; V -1.61 -0.42 -2.76; N 1.63 2.44 -1.60; V 0.83 -1.78 -2.74; N 1.67 -0.39 2.93; V -1.60 2.44 1.76"}, "the highest saddle, in r²SCAN": {"on a hop in which": "an atom of V moves 2.84 Å and the guest moves 1.2 Å", "guest's nearest atoms' distances, Å": {"N": [2.15, 2.37, 2.53], "V": [2.59, 2.6, 2.64, 2.67]}, "guest's Bader charge, e": -0.7, "guest's Bader volume, Å³": 19.3, "guest's moment, μB": 0.01, "relaxation volume, Å³": 7.6, "atoms around the guest (x y z from it, Å)": "N -1.27 1.59 0.67; N 1.51 0.01 -1.82; N -1.09 -1.46 -1.75; V 0.70 -1.55 1.96; V -1.92 0.07 1.75; V 1.88 1.00 1.55; V 2.18 -1.41 -0.63; V -0.24 -2.75 -0.52; V 2.35 1.40 -0.72; V -0.24 2.81 -0.44; V -2.61 -1.37 -0.49; V -2.75 1.43 -0.51; V 0.59 -1.41 -2.78; N 1.44 -2.77 0.62; V 0.63 1.39 -2.85; N -1.05 -1.36 2.87; N 1.39 -0.07 3.05; V -1.87 -0.06 -2.82"}, "path": {"about": "Energies here are r²SCAN's with the quicker settings, over form A, which is the lowest with the final ones. These hops can be repeated without end, and each round advances the guest by 2.44 Å along [1 1 0] on average.", "forms": {"A": {"energy, eV": 0.0, "form": "The guest is on a site of V, 0.59 Å from its centre. Empty or shared sites: N (1.5 Å from the guest), V (2.2 Å from the guest). An atom of N (3.1 Å from the guest) lies off the sites, 1.9 Å from an atom of V."}, "B": {"energy, eV": 0.47, "form": "The guest lies off the sites, 1.44 Å from the nearest. Empty sites: V (1.4 Å from the guest), V (1.4 Å from the guest)."}, "C": {"energy, eV": 1.05, "form": "The guest is on a site of V, 0.38 Å from its centre. Empty site: V (3.6 Å from the guest)."}, "D": {"energy, eV": 0.44, "form": "The guest is on a site of V, 0.64 Å from its centre. Empty site: V (2.1 Å from the guest)."}}, "hops": [{"from": "A", "to": "B", "in which": "an atom of N moves 2.13 Å and the guest moves 1.05 Å", "top, eV": 2.05}, {"from": "B", "to": "C", "in which": "an atom of V moves 2.84 Å and the guest moves 1.2 Å", "top, eV": 3.2}, {"from": "C", "to": "D", "in which": "an atom of V moves 2.74 Å", "top, eV": 3.1}, {"from": "D", "to": "D", "in which": "the guest moves 1.46 Å", "top, eV": 0.76}, {"from": "D", "to": "C", "in which": "an atom of V moves 2.74 Å", "top, eV": 3.1}, {"from": "C", "to": "B", "in which": "an atom of V moves 2.84 Å and the guest moves 1.2 Å", "top, eV": 3.2}, {"from": "B", "to": "A", "in which": "an atom of N moves 2.13 Å and the guest moves 1.05 Å", "top, eV": 2.05}]}, "notes_on_the_results": {"doubts": ["The host's atoms are arranged otherwise in the lowest pair than round the lone vacancy. The other methods take r²SCAN's choice for each, which may itself make their binding energies differ."]}, "run_times": ["r²SCAN relaxation of the perfect supercell, in our DFT code (108 atoms): 55 s on 16 vCPUs (AMD EPYC).", "r²SCAN single points at the full cutoff, on the fine mesh with a search for lower electronic states, and on the coarse mesh, in our DFT code, 2 runs (107 to 108 atoms): 657 to 684 s each on 16 vCPUs (AMD EPYC).", "single points in PBEsol, RPBE, optB86b-vdW, in our DFT code, 2 runs (107 to 108 atoms): 103 to 105 s each on 8 vCPUs (AMD EPYC).", "relaxations of a reference crystal or molecule in each functional, in our DFT code, 8 runs (1 to 9 atoms): 8 to 49 s each on 8 vCPUs (AMD EPYC, Intel Xeon).", "a search for forms and paths with the learned potential PET-MAD-S 1.6, which only proposes structures (107 atoms): 1,556 s on 8 vCPUs (AMD EPYC).", "a stretch of the search for the lowest path, which is many r²SCAN relaxations and elastic bands, in our DFT code (107 atoms): 524 s on one H100.", "r²SCAN single points at the full cutoff, on the fine mesh with a search for lower electronic states, and on the coarse mesh, in our DFT code, 9 runs (107 to 108 atoms): 39 to 59 s each on one H100.", "single points in PBEsol, RPBE, optB86b-vdW, in our DFT code, 2 runs (107 to 108 atoms): 10 to 180 s each on one H100.", "a search for single sites' forms with the learned potential PET-MAD-S 1.6, which only proposes structures, 2 runs (107 to 108 atoms): 144 to 533 s each on 4 vCPUs (AMD EPYC).", "r²SCAN relaxations of one site, in our DFT code, 2 runs (107 to 108 atoms): 93 to 436 s each on 8 vCPUs (AMD EPYC, AMD EPYC 9755)."]}